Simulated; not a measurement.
{"material": "amorphous Sb₂₉Te₇₁", "nominal_atomic_percent": {"Sb": 29.0, "Te": 71.0}, "how_its_cells_were_made": "A learned potential (a NEP) cooled 6 melts of about 100 atoms (starting temperature 1200 K) at 0.7 to 2.1 K/ps, under 0.3 GPa, and another, PET-MAD, annealed them. VASP, in r²SCAN+rVV10 without spin, then relaxed each glass's atoms and volume at 0 K. The melts were cooled under a load, which was chosen to bring six trial glasses near their measured densities. So fast a quench leaves more disorder than a real glass has, and the composition may really crystallise or unmix.", "cell": "Number 4 of 6. One cell's values scatter about the glass's.", "atoms_in_the_cell": {"Sb": 30, "Te": 73}, "structure": {"method": "A learned potential's quench, last relaxed in r²SCAN+rVV10 by our DFT code.", "cubic_cell_side_angstrom": 15.387, "positions_angstrom": {"Sb": [[0.78, 7.88, 2.58], [8.45, 6.55, 0.44], [3.07, 15.14, 6.01], [12.16, 2.0, 13.1], [4.97, 5.91, 5.22], [10.82, 6.76, 12.51], [9.48, 0.21, 6.84], [12.9, 12.03, 10.96], [0.97, 5.64, 5.76], [11.65, 11.02, 3.74], [3.32, 4.04, 13.19], [6.19, 1.74, 0.01], [7.22, 11.4, 11.71], [10.38, 9.41, 9.04], [13.57, 14.97, 7.18], [1.43, 9.75, 12.48], [0.88, 12.01, 4.67], [8.63, 14.29, 3.21], [5.11, 0.01, 11.36], [0.97, 0.21, 10.08], [6.06, 1.75, 4.0], [1.48, 6.58, 10.25], [13.94, 14.42, 2.34], [0.27, 3.3, 2.35], [10.32, 2.99, 9.68], [7.8, 3.8, 12.98], [14.14, 8.48, 7.88], [4.08, 8.59, 15.22], [3.84, 12.75, 14.68], [12.13, 11.25, 14.97]], "Te": [[14.49, 11.76, 13.41], [11.44, 4.08, 7.25], [4.92, 12.25, 10.22], [3.27, 2.03, 15.12], [14.45, 7.64, 4.82], [10.51, 11.66, 12.42], [2.69, 12.52, 12.01], [7.8, 15.32, 10.39], [11.36, 13.83, 4.15], [8.91, 7.69, 4.27], [3.0, 13.13, 3.08], [5.39, 2.9, 11.4], [14.86, 5.63, 8.45], [13.27, 1.76, 1.68], [11.77, 5.18, 2.96], [7.88, 10.17, 7.23], [13.34, 15.24, 11.58], [2.45, 5.63, 3.05], [15.0, 7.16, 13.04], [0.07, 14.88, 4.89], [13.39, 11.13, 6.32], [9.17, 14.11, 0.4], [6.74, 7.86, 2.56], [7.38, 8.59, 11.12], [9.22, 1.68, 1.12], [10.89, 7.8, 2.23], [14.87, 1.79, 8.3], [0.01, 13.18, 8.68], [3.35, 8.04, 6.27], [12.65, 3.88, 11.1], [3.8, 8.23, 12.43], [3.63, 4.05, 6.98], [12.97, 9.09, 10.53], [7.92, 3.86, 5.67], [11.92, 14.19, 15.3], [1.88, 10.36, 0.09], [11.45, 1.83, 5.59], [5.94, 3.87, 2.04], [5.92, 14.37, 5.98], [10.44, 4.77, 14.43], [11.23, 11.93, 7.89], [13.97, 11.06, 2.09], [8.02, 11.53, 3.63], [1.32, 6.06, 14.97], [2.92, 9.42, 3.89], [3.41, 0.76, 8.67], [9.59, 10.68, 1.47], [7.17, 6.25, 7.11], [6.22, 14.36, 13.79], [15.05, 14.74, 13.91], [1.23, 14.61, 1.21], [14.95, 2.32, 14.21], [14.83, 3.34, 5.0], [14.13, 5.45, 1.19], [7.87, 12.43, 9.02], [5.88, 10.83, 14.85], [3.33, 2.22, 4.44], [1.51, 9.3, 9.49], [7.54, 2.09, 7.84], [6.11, 5.84, 14.33], [8.82, 4.26, 2.45], [12.83, 8.11, 14.55], [5.68, 15.1, 1.95], [11.04, 0.03, 9.22], [11.42, 7.68, 7.12], [2.55, 12.18, 7.03], [8.61, 5.43, 10.77], [0.92, 3.17, 11.82], [5.96, 8.72, 8.61], [9.09, 8.67, 13.84], [9.26, 1.07, 12.57], [4.0, 5.87, 9.21], [4.88, 11.87, 5.24]]}}, "density": {"method": "The volume that VASP's r²SCAN+rVV10 gave after the learned potential's quench.", "known_error": "It was about 4% under the measured density in 32 chalcogenide glasses and films.", "g_per_cm3": 5.91}, "thermal_conductivity": {"method": "Calculated by the harmonic theory of Allen and Feldman, in r²SCAN+rVV10 without spin, by our plane-wave PAW DFT code. That relaxed the cell's atoms again at its volume, to 0.003 eV/Å, and found its force constants by perturbation theory, at 300 eV and Γ. They were interpolated to 4×4×4 wavevectors. The long-ranged forces of the Born charges are left out in this cell, where the filled and empty levels at that k-point, which may be a defect's, lie within 0.5 eV, and the levels there are smeared by 0.05 eV. A mode's diffusivity sums its couplings to the others by the heat flux, and we gave that sum's delta function a Gaussian's standard deviation of 0.26 meV, which is four spacings of the lower half of the modes. The modes have Bose–Einstein statistics, and the structure is frozen at every temperature. Anharmonicity, the long free paths of sound waves, any electrons' heat and a film's interfaces are left out.", "known_error": "It usually reads low, and it failed its check on changes. For about 35 chalcogenide glasses and films at room temperature, it gave a median of about 0.75 of the measured value, and 0.6 to 1.15 for eight in ten. Most bulk selenides read about 0.7, as did Ge₂Sb₂Te₅, the best-measured film, while one laboratory's films and two Te-rich glasses mostly read high. It followed the changes among bulk Ge–Ga–Se glasses, but among like tellurides it did worse than assuming none. Other temperatures are unchecked, and many such glasses soften or crystallise below 600 K.", "at_300_k_w_per_m_k": 0.155, "along_x_y_and_z_at_300_k_w_per_m_k": [0.16, 0.154, 0.152], "by_temperature_w_per_m_k": {"100 K": 0.145, "150 K": 0.151, "200 K": 0.154, "250 K": 0.155, "300 K": 0.155, "400 K": 0.156, "500 K": 0.156, "600 K": 0.156}}, "notes_on_the_results": {"remarks": ["4 of the 6 melts showed Bragg peaks at first, and ended amorphous only when cooled again, faster."]}, "run_times": ["r²SCAN+rVV10 relaxation, perturbation theory and Allen–Feldman sums in our DFT code (103 atoms): 3,254 s on 16 vCPUs (AMD EPYC)."]}